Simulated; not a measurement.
{"formula": "Sc2GeS", "space_group": "R-3m", "property": "relaxed structure and formation energy", "method": {"name": "r²SCAN", "program": "dft", "known_error": "On compounds other than oxides and halides in our tests, it missed measured formation enthalpies by 0.06 eV per atom and volumes by 1.6% on average. Its competing phases and elements may have used any of our builds. Put on one zero, their energies agreed within 0.13 meV per atom in nine of ten, but about one magnetic run in fifty ended in another state."}, "notes": ["A learned potential took the relaxation's first steps, and DFT finished it. No distortion of lower symmetry was looked for, except any that an order of spins or orbitals brings, so the crystal may be unstable against one.", "The hull is built from a list of measured and predicted phases of these elements, in the same method. Most of those were relaxed by a learned potential and then loosely by DFT, which in a few left the potential's cell as it was.", "In our tests the cohesive energies of 22 transition metals missed by 0.4 eV per atom on average, and a compound carries its elements' errors in proportion.", "The states at the Fermi level are averaged over about 0.1 eV.", "The formation energy is relative to hcp Sc (ferromagnetic in r²SCAN, unlike the real metal; the moments lower that metal by about 40 meV per Sc atom), diamond Ge and orthorhombic S₈.", "Our list of phases has no other structure of this formula, so none was compared."], "structure": {"cell": {"a": 3.78, "c": 18.884}, "sites": [["Sc", "6c", 0, 0, 0.2502], ["Ge", "3a", 0, 0, 0], ["S", "3b", 0, 0, 0.5]], "relaxed_in": "r²SCAN", "before_relaxation": {"source": "a calculated one from the Alexandria database", "space_group": "R-3m", "cell": {"a": 3.767, "c": 19.008}, "sites": [["Sc", "6c", 0, 0, 0.2488], ["Ge", "3a", 0, 0, 0], ["S", "3b", 0, 0, 0.5]]}}, "values": {"formation_energy_eV_per_atom": -1.519, "energy_above_hull_meV_per_atom": 24, "cohesive_energy_eV_per_atom": 5.24, "band_gap_eV": 0.0, "states_at_fermi_level_per_eV_per_atom": 0.2, "unenhanced_sommerfeld_coefficient_mJ_per_K2_per_mol_of_atoms": 0.47, "density_g_per_cm3": 4.15, "volume_Å3_per_atom": 19.48, "magnetic_order": "none", "dimensions_of_bonding": 3, "is_polar": false, "nearest_neighbours_Å": {"Sc–Ge": 2.69, "Sc–S": 2.69}, "neighbours": {"Sc": "3 Ge at 2.69 Å and 3 S at 2.69 Å", "Ge": "6 Sc at 2.69 Å [octahedron]", "S": "6 Sc at 2.69 Å [SSc₆ octahedron]"}, "shortest_distances_of_other_pairs_Å": {"Sc–Sc": 3.78, "Ge–Ge": 3.78}, "lowest_mixture_of_other_formulas": [{"formula": "Sc3GeS2", "space_group": "Immm", "share_of_atoms": 0.75, "formation_energy_eV_per_atom": -1.76, "structure_is_from": "Alexandria"}, {"formula": "ScGe", "space_group": "Cmcm", "share_of_atoms": 0.25, "formation_energy_eV_per_atom": -0.895, "structure_is_from": "the Materials Project"}], "energy_above_that_mixture_meV_per_atom": 24}, "notes_on_the_results": {"notes": ["Through its 3 S, Sc shares edges with 3 Sc, and corners with 9 Sc (Sc–S–Sc 89 to 180°). That count leaves out Ge.", "The relaxed crystal is itself among the listed phases, one from Alexandria.", "No lower state came from starting with parallel spins.", "Its electrons could fill whole bands, but these overlap the next by at least 1.18 eV."]}, "run_times": {"relaxation_and_ground_state": ["The learned potential PET-MAD, first guess at the structure, which DFT may not use (4 atoms): 10 s on 4 vCPUs (Intel Xeon).", "r²SCAN single point, 4 runs (4 atoms): from 4 s (108 k-points, spin-polarised) to 5 s (500 k-points, spin-polarised, light settings) on 4 vCPUs, summing to 18 s.", "r²SCAN relaxation, 2 runs (4 atoms): 8 s (500 k-points, 5 steps) and 34 s (2,916 k-points, 4 steps) on 4 vCPUs (Intel Xeon).", "r²SCAN single point with band energies (4 atoms, 784 k-points, bands at 300 k-points): 11 s on 4 vCPUs (Intel Xeon 6975P-C).", "Together these used 5.4 vCPU-minutes."]}}